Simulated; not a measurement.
{"formula": "Nb6FeSn", "space_group": "Pm-3", "property": "plasma frequency and Fermi velocity", "method": {"name": "r²SCAN", "program": "The DFT code and BoltzTraP2 26.3.1", "known_error": "In our tests on 28 metals, its plasma frequencies missed the measured ones by 13% in the median and were mostly too high, most of all in the magnets Fe and FeSn, at 1.7 and 2.6 times the measured."}, "notes": ["BoltzTraP2 interpolated the bands from 819 irreducible k-points. The sums over the Fermi surface are at 300 K, without spin–orbit coupling, averaged over magnetic domains. The plasma frequency is Drude's, unscreened. All electrons are taken to have one mean free path λ, which isn't calculated. Correlations that make electrons heavier are left out.", "These are the figures of the magnetic order that is given, and can change much with that order.", "The remaining notes are on the crystal's structure and ground state.", "r²SCAN puts the magnetic metals Cr, Fe and Co too low in energy beside many of their compounds, so one that has been made can seem unstable, most of all where that element is among its competing phases.", "r²SCAN can give a metal moments that are too large, or that the real one lacks, and can choose the wrong order."], "structure": {"cell": {"a": 5.21}, "sites": [["Nb", "6f", 0.2396, 0, 0.5], ["Fe", "1a", 0, 0, 0], ["Sn", "1b", 0.5, 0.5, 0.5]], "relaxed_in": "r²SCAN", "starting_structure": "a calculated one from the Alexandria database"}, "values": {"plasma_frequency_eV": 2.94, "rms_fermi_velocity_1e5_m_per_s": 2.54, "resistivity_times_mean_free_path_1e-16_ohm_m2": 15.7}, "ground_state": {"method": "r²SCAN", "program": "dft", "energy_above_hull_meV_per_atom": 50, "magnetic_order": "antiferromagnetic"}, "notes_on_the_results": {"notes": ["On their own k-mesh, these sums have 0.91 states per eV and atom at the Fermi level."]}, "run_times": {"this_property": ["r²SCAN single point with band energies, 8 runs (16 atoms, 300 k-points, spin-polarised): from 39 s (bands at 54 k-points) to 82 s (bands at 409 k-points) on 16 vCPUs (AMD EPYC), summing to 8.8 min.", "BoltzTraP2, band interpolation and Boltzmann transport, 4 runs (16 atoms): from 5 s (24 bands, 54 irreducible k-points) to 13 s (28 bands, 819 irreducible k-points) on 4 vCPUs (AMD EPYC), summing to 31 s.", "Together these used 2.4 vCPU-hours."]}}